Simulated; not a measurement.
{"formula": "NiScIO6", "space_group": "P-31c", "property": "magnetic ordering temperature, exchange couplings and magnons", "method": {"name": "r²SCAN fit to collinear orders' energies, with a classical Monte Carlo", "program": "The DFT code and UppASD 6.0.2", "known_error": "On insulators in our tests, it came within a quarter of the measured ordering temperature for 8 of 17, and was mostly too high."}, "notes": ["The couplings are from the energies of collinear orders, with the relaxed crystal held. 11 runs were made, in cells of up to 36 atoms. The k-meshes have 24 to 48 points.", "The magnons are from linear spin-wave theory without anisotropy.", "The Curie–Weiss temperature is much rougher than an ordering temperature, and can have the wrong sign where couplings compete.", "A coupling's neighbours are the number of such pairs that an atom of its first site has, on average.", "With the same couplings, quantum spins S would have mean-field and Curie–Weiss temperatures (S + 1)/S times as large as these classical ones.", "For Cr, Mn, Fe and Ni, r²SCAN's couplings are about 1.2 to 2.2 times too strong (judging by Alaei et al., arXiv:2504.15764). Classical spins order too low, which partly hides that in the temperature.", "The values leave out spin–orbit coupling.", "The remaining notes are on the crystal's structure and ground state.", "r²SCAN can choose the wrong magnetic order, or give one to a crystal that really has none."], "caution": "The crystal's structure or ground state is in some doubt; see the notes after the results.", "structure": {"cell": {"a": 5.195, "c": 8.692}, "sites": [["Ni", "2b", 0, 0, 0], ["Sc", "2c", "1/3", "2/3", 0.25], ["I", "2d", "2/3", "1/3", 0.25], ["O", "12i", 0.0308, 0.3638, 0.6299]], "relaxed_in": "r²SCAN", "starting_structure": "a calculated one from the Alexandria database"}, "values": {"neel_temperature_K": 26, "mean_field_temperature_K": 35, "curie_weiss_temperature_K": -33, "model_keeps_the_order": true, "magnon_bandwidth_meV": 9.1, "fastest_magnon_speed_km_per_s": 5.8, "mean_spins_with_what_they_induce_μB": {"Ni": 2.0}, "chief_couplings": [{"pair": "Ni–Ni", "distance_Å": 4.35, "neighbours": 2, "spins": "opposed", "J_meV": 0.07}, {"pair": "Ni–Ni", "distance_Å": 5.2, "neighbours": 6, "spins": "parallel", "J_meV": 0.04}, {"pair": "Ni–Ni", "distance_Å": 6.77, "neighbours": 6, "spins": "opposed", "J_meV": -1.48}]}, "ground_state": {"method": "r²SCAN", "program": "dft", "energy_above_hull_meV_per_atom": 96, "magnetic_order": "antiferromagnetic"}, "notes_on_the_results": {"notes": ["They are fitted to E = −Σ J e·e over pairs of unit vectors, so a positive J favours parallel spins. There are 4 couplings, out to 8.7 Å, which take in those of longer bonds. Of the couplings, 1 is too small to tell from none, and taken as none. The fit has no separate term for one bond within that reach, at 6.77 Å, so its coupling is either missing or taken in by others. The fit misses the energies by 0.02 meV per spin, where those energies span 8.8 meV per spin.", "All of one atom's couplings add up to: Ni +9.00 meV. In such a sum each counts as positive where it favours this order. In the model, parallel spins lie 8.7 meV per spin above this order, with the structure held.", "In the model this order is stable against every small turn, so no spiral, canting or other order lies lower.", "The remaining notes are on the crystal's structure and ground state.", "Without a U, the gap in r²SCAN of a compound with moments on an open d shell can be several times too narrow."]}, "run_times": {"this_property": ["r²SCAN single point, 2 runs (18 atoms, 48 k-points, spin-polarised): 13 to 17 s each on 4 vCPUs (Intel Xeon).", "r²SCAN single point, 9 runs (36 atoms, spin-polarised): from 9 s to 29 s (both of those: 24 k-points) on 16 vCPUs, summing to 2.8 min.", "UppASD, classical Heisenberg Monte Carlo temperature scan with the model's ground state and spin waves (2 spins and 14 couplings per cell, supercells of some thousands of spins): 20 s on 16 vCPUs (AMD EPYC).", "Together these used 51 vCPU-minutes."]}}